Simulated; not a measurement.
{"formula": "HfAl3", "space_group": "Pm-3m", "property": "surface energy and work function", "of": {"face": "(1 1 0)", "termination": "half a plane of Al, with HfAl at 1.44 Å beneath it as cut"}, "method": {"name": "r²SCAN on a slab", "program": "dft", "known_error": "In our r²SCAN tests, work functions were 0.2 eV too low on average and up to 0.7 (37 faces of 16 crystals), and five elements' mean surface energies within 21% of measurement; compounds' are untested."}, "notes": ["The surface stress is rough: in our test on one face of a metal, it went from 0.8 to 1.9 N/m with the mesh and the thickness.", "The cut leaves half of one plane on each side, and a face that ends in a whole plane can have very different values.", "The cut breaks 25.7 Al–Al (2.87 Å) and 25.7 Hf–Al (2.87 Å) bonds per nm², for the two new faces together.", "The slab is bare and stoichiometric. A learned potential (PET-OMat) chose its cut and starting positions, from which r²SCAN relaxed it. A reconstruction may have been missed, and no other thickness was tried.", "The values leave out spin–orbit coupling."], "caution": "The crystal's structure or ground state is in some doubt; see the notes after the results.", "structure": {"cell": {"a": 4.062}, "sites": [["Hf", "1a", 0, 0, 0], ["Al", "3c", 0, 0.5, 0.5]], "relaxed_in": "r²SCAN", "starting_structure": "a calculated one from the Open Quantum Materials Database", "slab": {"atoms": 40, "thickness_A": 14.4, "surface_cell": {"a": 5.74, "b": 8.12, "gamma": 90.0}}}, "values": {"surface_energy_J_per_m2": 1.54, "work_function_eV": 4.23, "tensile_surface_stress_averaged_over_directions_N_per_m": 1.5, "outer_atoms_move_out_from_slab_middle_A": {"Al": -0.08}}, "ground_state": {"method": "r²SCAN", "program": "dft", "energy_above_hull_meV_per_atom": 30, "magnetic_order": "none"}, "notes_on_the_results": {"notes": ["Another cut of this face gives 1.6 J/m², as the mean of its two sides.", "Another cut of this face gives 1.46 J/m².", "The remaining notes are on the crystal's structure and ground state.", "The crystal lies 30 meV per atom above another structure of this formula, one from the Materials Project in space group I4/mmm."]}, "run_times": {"this_property": ["The learned potential PET-OMat, first guess at the structure, which DFT may not use (4 atoms): 10 s on 4 vCPUs (AMD EPYC).", "The learned potential PET-OMat, screening and relaxations of candidate slabs, 3 runs (at most 112 atoms): from 30 s (1 face) to 65 s (8 faces) on 16 vCPUs, summing to 2.2 min.", "r²SCAN relaxation in a fixed cell (28 atoms, 49 k-points, cell with vacuum, 5 steps): 52 s on 4 vCPUs (Intel Xeon Platinum 8259CL).", "r²SCAN single point, 2 runs: 17 s (4 atoms, 2,800 k-points) and 29 s (28 atoms, 100 k-points, cell with vacuum) on 4 vCPUs (Intel Xeon).", "r²SCAN relaxation in a fixed cell, 4 runs (cell with vacuum): from 16 s (16 atoms, 81 k-points, 4 steps) to 47 s (40 atoms, 35 k-points, 5 steps) on 16 vCPUs, summing to 2.0 min.", "r²SCAN single point, 4 runs: from 16 s (4 atoms, 3,136 k-points) to 58 s (16 atoms, 196 k-points, cell with vacuum) on 4 vCPUs (Intel Xeon), summing to 2.8 min.", "r²SCAN single point, 3 runs (cell with vacuum): from 31 s to 80 s (both of those: 40 atoms, 70 k-points) on 16 vCPUs, summing to 2.4 min.", "Together these used 2.1 vCPU-hours.", "These runs were for 5 cuts of its faces together."]}}